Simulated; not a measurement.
{"formula": "Rb2SnAs2S6", "space_group": "P-3", "property": "relaxed structure and formation energy", "method": {"name": "r²SCAN+rVV10", "program": "dft"}, "notes": ["A learned potential took the relaxation's first steps, and DFT finished it. No distortion of lower symmetry was looked for, except any that an order of spins or orbitals brings, so the crystal may be unstable against one.", "The values with spin–orbit coupling rest on a further run, with no atom moved. All the others leave it out.", "The hull is built from a list of measured and predicted phases of these elements, in the same method. Most of those were relaxed by a learned potential and then loosely by DFT, which in a few left the potential's cell as it was.", "Our list of phases has no other structure of this formula, so none was compared.", "The gap in r²SCAN+rVV10 is typically 20 to 30% too narrow, by our tests."], "structure": {"cell": {"a": 6.742, "c": 7.421}, "sites": [["Rb", "2d", "1/3", "2/3", 0.394], ["Sn", "1a", 0, 0, 0], ["As", "2d", "1/3", "2/3", 0.93], ["S", "6g", 0.1316, 0.3361, 0.7776]], "relaxed_in": "r²SCAN+rVV10", "before_relaxation": {"source": "a calculated one, made by putting other elements into a structure from the Materials Project or the Crystallography Open Database and relaxing it with the learned potential PET-OMat", "space_group": "P-3", "cell": {"a": 6.84, "c": 7.677}, "sites": [["Rb", "2d", "1/3", "2/3", 0.3938], ["Sn", "1a", 0, 0, 0], ["As", "2d", "1/3", "2/3", 0.9331], ["S", "6g", 0.1236, 0.3378, 0.7843]]}}, "values": {"formation_energy_eV_per_atom": -0.75, "energy_above_hull_meV_per_atom": 0, "cohesive_energy_eV_per_atom": 3.45, "band_gap_eV": 1.2, "gap_is_direct": false, "least_direct_gap_eV": 1.31, "density_g_per_cm3": 3.59, "volume_Å3_per_atom": 26.56, "magnetic_order": "none", "formation_energy_with_spin_orbit_eV_per_atom": -0.748, "band_gap_with_spin_orbit_eV": 1.2, "least_direct_gap_with_spin_orbit_eV": 1.31, "dimensions_of_bonding": 3, "is_polar": false, "nearest_neighbours_Å": {"As–S": 2.25, "Sn–S": 2.58, "Rb–S": 3.38}, "neighbours": {"Rb": "9 S (3 at 3.38, 3 at 3.45 and 3 at 3.83 Å) and 1 As at 3.44 Å [1 more As at 3.98 Å]", "Sn": "6 S at 2.58 Å [SnS₆ octahedron, angles 83 to 97°]", "As": "3 S at 2.25 Å and 1 Rb at 3.44 Å", "S": "1 As at 2.25 Å, 1 Sn at 2.58 Å (As–S–Sn 109°) and 3 Rb (1 at 3.38, 1 at 3.45 and 1 at 3.83 Å)"}, "lowest_mixture_of_other_formulas": [{"formula": "RbAsS2", "space_group": "Cc", "share_of_atoms": 0.727, "formation_energy_eV_per_atom": -0.781, "structure_is_by_analogy": true}, {"formula": "SnS2", "space_group": "P-3m1", "share_of_atoms": 0.273, "formation_energy_eV_per_atom": -0.521, "structure_is_from": "the Materials Project"}], "energy_above_that_mixture_meV_per_atom": -40}, "notes_on_the_results": {"notes": ["Through its 6 S, Sn shares corners with 6 As. Through its 3 S, As shares corners with 3 Sn. That count leaves out Rb.", "The formation energy is relative to bcc Rb, grey Sn, grey As and orthorhombic S₈.", "The relaxed crystal is itself among the listed phases, one from OQMD.", "No moments survive from a start with parallel spins.", "The band gap is indirect, from a point near k = (0.01, 0.1, 0.48) to Γ. The least direct gap lies at Γ. Here k is in the reciprocal axes of the conventional cell."], "on_the_method": {"known_error": "On compounds with a large volume per atom in our tests, it missed measured formation enthalpies by 0.06 eV per atom and volumes by 1.7% on average. Its competing phases and elements may have used any of our builds. Put on one zero, their energies agreed within 0.13 meV per atom in nine of ten, but about one magnetic run in fifty ended in another state."}}, "run_times": {"relaxation_and_ground_state": ["r²SCAN+rVV10 single point, 3 runs (11 atoms): from 9 s (3×3×3 k-mesh) to 19 s (150 k-points) on 4 vCPUs (Intel Xeon), summing to 41 s.", "r²SCAN+rVV10 relaxation (11 atoms, 36 k-points, 7 steps): 11 s on 16 vCPUs (Intel Xeon).", "r²SCAN+rVV10 single point with band energies (11 atoms, 36 k-points, bands at 49 k-points): 8 s on 16 vCPUs (Intel Xeon).", "r²SCAN+rVV10 single point with band energies, 3 runs (11 atoms, 36 k-points): from 12 s (bands at 18 k-points) to 15 s (bands at 15 k-points) on 4 vCPUs (Intel Xeon), summing to 39 s.", "r²SCAN+rVV10+SOC single point with band energies (11 atoms, 3×3×3 k-mesh, bands at 9 k-points): 11 s on 16 vCPUs (Intel Xeon).", "Together these used 13 vCPU-minutes."]}}